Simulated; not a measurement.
{"formula": "C6H14N4O6Zn", "space_group": "P-1", "property": "orbital make-up of the electronic states", "method": {"name": "r²SCAN+rVV10, with Löwdin's projections of the states", "program": "our DFT code", "known_error": "In our tests on 61 crystals, our DFT code and VASP agreed within 0.05 eV on a centre and 1 point on a share nine times in ten, but another choice of orbitals often changes a share by 10 to 60% of itself, and typically moves a centre by 0.1 eV, or by 0.3 for an early metal's d and 0.7 for a metal's p."}, "notes": ["Our DFT code projects the states on free atoms' orbitals, made orthogonal by Löwdin's method, and our own script averages over energy, so counts and shares are approximate.", "A shell's centre is the mean energy of the middle 80% of its filled states, over all its element's atoms, and its marks are the means around their 10% and 90% points. Its count includes its share of the bonds, so a formally empty shell has one too.", "What a shell has below the lowest energy that is counted, as in the 2s bands of N, O and F, is left out, so its count can be short.", "In our tests against measurement (in arXiv:1505.05245 and arXiv:2007.11150), r²SCAN put the d states of Zn and Cd 1.6 to 3.2 eV too high.", "Energies are from the valence-band top, and states are counted down to −12 eV, or −17 for Zn 3d. A shell may have gaps between its marks, so its centre is a mean and needn't be a level. Weight in a distant band can pull a mark far out, and the centre too.", "The shares of the highest filled and the lowest empty state are means over any states that are degenerate with them. Those within 0.3 eV can differ, since a flatter band nearby can outweigh that state.", "The rest of the states lies in shells that aren't named, such as most elements' outer s, or in no orbital, as between the atoms. Most metals' empty p shells aren't projected on, so their neighbours' counts and shares take in part of that weight.", "The remaining notes are on the crystal's structure and ground state.", "In a crystal of molecules, the gap in r²SCAN+rVV10 was typically 35 to 45% narrower than by G₀W₀ in our tests."], "structure": {"cell": {"a": 7.29, "b": 7.783, "c": 10.502, "alpha": 81.98, "beta": 75.67, "gamma": 70.52}, "sites": [["Zn", "2i", 0.2379, 0.2355, 0.2438], ["C", "2i", 0.0607, 0.9558, 0.6654], ["C", "2i", 0.2192, 0.5644, 0.0682], ["C", "2i", 0.2354, 0.1209, 0.9124], ["C", "2i", 0.2385, 0.4164, 0.6004], ["C", "2i", 0.2809, 0.3775, 0.4584], ["C", "2i", 0.4383, 1.0076, 0.8465], ["O", "2i", -0.0016, 0.1619, 0.2544], ["O", "2i", 0.1239, 0.4594, 0.136], ["O", "2i", 0.2029, 0.2627, 0.4318], ["O", "2i", 0.3906, 0.4466, 0.3723], ["O", "2i", 0.4483, 0.925, 0.2394], ["O", "2i", 0.5066, 0.1648, 0.1209], ["N", "2i", 0.0639, 0.8847, 0.3685], ["N", "2i", 0.1992, 0.6191, 0.9447], ["N", "2i", 0.2576, 0.923, 0.616], ["N", "2i", 0.3372, 0.6228, 0.1184], ["H", "2i", 0.0099, 0.7985, 0.4375], ["H", "2i", 0.0913, 0.5953, 0.9112], ["H", "2i", 0.1026, 0.39, 0.6567], ["H", "2i", 0.129, 0.119, 0.8555], ["H", "2i", 0.211, 0.8578, 0.3286], ["H", "2i", 0.1897, 0.0655, 1.012], ["H", "2i", 0.2297, 0.2622, 0.9133], ["H", "2i", 0.2677, 0.7087, 0.8935], ["H", "2i", 0.2299, 0.5565, 0.6094], ["H", "2i", 0.3013, 1.0078, 0.5415], ["H", "2i", 0.3499, 0.7951, 0.6293], ["H", "2i", 0.3679, 0.5672, 0.2071], ["H", "2i", 0.3632, 0.3279, 0.6431], ["H", "2i", 0.4144, 0.7021, 0.0607]], "relaxed_in": "r²SCAN+rVV10", "starting_structure": "a measured one from the Crystallography Open Database"}, "values": {"filled_shells": {"Zn 3d": {"electrons_per_atom": 10.0, "centre_eV": -4.03, "lower_mark_eV": -5.7, "upper_mark_eV": -2.4}, "C 2p": {"electrons_per_atom": 2.2, "centre_eV": -4.78, "lower_mark_eV": -7.2, "upper_mark_eV": -2.5}, "O 2p": {"electrons_per_atom": 4.8, "centre_eV": -2.89, "lower_mark_eV": -7.0, "upper_mark_eV": -0.3}, "N 2p": {"electrons_per_atom": 4.2, "centre_eV": -4.81, "lower_mark_eV": -9.1, "upper_mark_eV": -0.3}, "H 1s": {"electrons_per_atom": 0.5, "centre_eV": -5.75, "lower_mark_eV": -9.0, "upper_mark_eV": -3.0}}, "shares_within_0.3_eV_of_the_valence_band_top_percent": {"O 2p": 62, "N 2p": 28, "C 2p": 3, "Zn 3d": 3, "H 1s": 1, "the rest": 2}, "shares_within_0.3_eV_of_the_conduction_band_bottom_percent": {"C 2p": 44, "O 2p": 27, "H 1s": 15, "N 2p": 2, "the rest": 12}, "shares_of_the_highest_filled_state_percent": {"N 2p": 78, "O 2p": 18, "C 2p": 1, "Zn 3d": 1, "the rest": 1}, "shares_of_the_lowest_empty_state_percent": {"H 1s": 25, "C 2p": 22, "O 2p": 14, "N 2p": 2, "the rest": 37}}, "ground_state": {"method": "r²SCAN+rVV10", "program": "our DFT code", "energy_above_hull_meV_per_atom": 66, "magnetic_order": "none"}, "notes_on_the_results": {"notes": ["The remaining notes are on the crystal's structure and ground state.", "Its volume ends 8% smaller than in the measured structure from which it began. The calculation leaves out thermal and zero-point expansion."]}, "run_times": {"this_property": ["Our DFT code, r²SCAN+rVV10 single point with density of states (62 atoms, 48 k-points, 432-point k-mesh for the density of states): 2.1 min on 16 vCPUs (AMD EPYC)."]}}